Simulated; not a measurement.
{"formula": "BaCuScSe3", "space_group": "Cmcm", "property": "core-level shift in X-ray photoemission", "of": {"line": "Ba 3d", "reference": "barium, in space group 229"}, "method": {"name": "r²SCAN without spin–orbit coupling, with a core electron taken out of one atom in a supercell of 36 atoms, and the valence electrons relaxed (ΔSCF). Our own script subtracts the reference crystal's result", "program": "VASP 6.6.1, with our DFT code and pydefect 0.10.1 for a charged supercell's images", "known_error": "In our tests on 31 lines of mostly covalent crystals with a gap and no oxygen or halogen, it missed the measured shifts by 0.3 eV on average, usually too high, and by about 0.9 in diamond, AlN and ZnS, while in ionic oxides most shifts were about 1 eV too high."}, "notes": ["The hole leaves the supercell charged. The screening part includes a correction of +0.28 eV for its periodic images, with the electrons' permittivity of 6.7 to 8.4 that our DFT code gives in r²SCAN.", "Counted from the valence band's top, as the known error's measurements of such crystals are too, a shift tells as much of that top as of the atom's charge. Counted from the Fermi level, as most spectra are, the line would lie higher by up to that top's real distance from the conduction band. The top is r²SCAN's, whose error differs between kinds of state, so a small shift between two crystals with unlike tops may be the functional's.", "A positive shift is a higher binding energy than the reference's. The initial-state part is from the level's depth in the ground state, and the screening part is positive where the hole is screened less well than in the reference. Satellites, vibrations and surfaces are left out.", "The level's depth is from the crystal's own cell, and the screening part from two runs of the supercell with the same settings, with the hole and without. There the hole's atom is a species of its own, and the others may have softer PAW files.", "The reference was calculated at its measured structure.", "The remaining notes are on the crystal's structure and ground state.", "r²SCAN puts Cu's and Ag's filled d levels too high, so such a compound's gap is typically 0.6 to 1.1 eV too narrow, and can close."], "values": {"binding_energy_from_the_valence_band_top_eV": 780.26, "binding_energy_shift_eV": -0.24, "initial_state_part_eV": -1.42, "screening_part_eV": 1.18, "counted_from": "the valence band's top", "reference_counted_from": "the Fermi level"}, "structure": {"cell": {"a": 4.061, "b": 13.928, "c": 10.247}, "sites": [["Ba", "4c", 0, 0.2525, 0.25], ["Cu", "4c", 0, 0.5329, 0.25], ["Sc", "4a", 0, 0, 0], ["Se", "4c", 0, 0.9345, 0.25], ["Se", "8f", 0, 0.3709, 0.5532]], "relaxed_in": "r²SCAN", "starting_structure": "a calculated one, made by putting other elements into a structure from the Materials Project or the Crystallography Open Database and relaxing it with the learned potential PET-OMat"}, "ground_state": {"method": "r²SCAN", "program": "our DFT code", "energy_above_hull_meV_per_atom": 0, "magnetic_order": "none"}, "run_times": {"this_property": ["Our DFT code, r²SCAN DFPT permittivity and Born charges with their ground state (12 atoms, 120 k-points, further k-points of its own for the field's response): 53 s on 16 vCPUs (AMD EPYC).", "pydefect, image-charge correction: 3 s on 4 vCPUs (AMD EPYC).", "Its runs, timed or not, include those on its reference."]}}